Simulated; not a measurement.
{"formula": "AgBi4Te7", "space_group": "P-3m1", "property": "Bader charges", "method": {"name": "r²SCAN+rVV10, with Bader's analysis of the density", "program": "our DFT code", "known_error": "In our tests on over 100 crystals, our DFT code's and VASP's mean charges of an element differed by 0.01 e in the median, and by about 0.3 e at most, in perchlorates, where our DFT code's match a calculation with all the electrons."}, "notes": ["Sites are numbered by element in the order of the structure's list, and are given only where an element's atoms differ by 0.05 e or more.", "A Bader charge is not an oxidation state: in a salt it's usually smaller, and in an alloy it also counts how the atoms share the space.", "Our own script averages the atoms' charges, and gives any maximum of the density on a bond between two like atoms of a non-metal or metalloid to those atoms.", "Electrons between the atoms, as in an electride, count as an atom's unless the density has a maximum there.", "The values leave out spin–orbit coupling."], "values": {"mean_charges_e": {"Ag": 0.22, "Bi": 0.75, "Te": -0.46}, "charges_of_unlike_sites_e": {"Te1": -0.67, "Te2": -0.41, "Te3": -0.41, "Te4": -0.45}, "mean_basin_volumes_Å3": {"Ag": 20.3, "Bi": 27.0, "Te": 38.1}}, "structure": {"cell": {"a": 4.349, "c": 24.105}, "sites": [["Ag", "1a", 0, 0, 0], ["Bi", "2d", "1/3", "2/3", 0.1471], ["Bi", "2d", "1/3", "2/3", 0.4143], ["Te", "1b", 0, 0, 0.5], ["Te", "2c", 0, 0, 0.2203], ["Te", "2d", "1/3", "2/3", 0.6578], ["Te", "2d", "1/3", "2/3", 0.9351]], "relaxed_in": "r²SCAN+rVV10", "starting_structure": "a calculated one from the Alexandria database"}, "ground_state": {"method": "r²SCAN+rVV10", "program": "our DFT code", "energy_above_hull_meV_per_atom": 26, "magnetic_order": "none"}, "notes_on_the_results": {"notes": ["The remaining notes are on the crystal's structure and ground state.", "The ground state's Fermi level lies about 0.2 eV below a gap of about 0.8 eV, with 1 hole between them for every 12 atoms."]}, "run_times": {"this_property": ["Our DFT code, r²SCAN+rVV10 single point with Bader charges (12 atoms, 288 k-points): 18 s on 16 vCPUs (AMD EPYC)."]}}